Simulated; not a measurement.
{"formula": "BaCa2S3", "space_group": "P-3m1", "property": "infrared spectrum", "method": {"name": "r²SCAN+rVV10, from the harmonic vibrations at Γ and the Born charges, with the response to a field in r²SCAN", "program": "dft", "known_error": "In our tests of r²SCAN on 200 measured infrared and Raman lines of 41 crystals, half of the frequencies were within 1.6% and nine in ten within 7%, soft ones worst, but no intensity was compared with a measurement."}, "notes": ["By symmetry, the optical modes are 2A1g + 2Eg, seen in Raman spectra alone; and 3A2u + 3Eu, seen in infrared spectra alone.", "Only a few kinds of bond are examined in naming a mode's motion, so it may also stretch others.", "The lines are at their harmonic, transverse frequencies. Stability away from Γ wasn't calculated. Intensities are areas, averaged over directions and for a mole of the formula as it's written. A relative one has the largest as 100, and is null where symmetry forbids the line. Brackets give the direction of the field that is absorbed. Only the main shares of the kinetic energy are given.", "The remaining notes are on the crystal's structure and ground state.", "The gap in r²SCAN+rVV10 is typically 20 to 30% too narrow, by our tests."], "structure": {"cell": {"a": 4.168, "c": 10.311}, "sites": [["Ba", "1a", 0, 0, 0], ["Ca", "2d", "1/3", "2/3", 0.3456], ["S", "1b", 0, 0, 0.5], ["S", "2d", "1/3", "2/3", 0.8081]], "relaxed_in": "r²SCAN+rVV10", "starting_structure": "a calculated one from the Open Quantum Materials Database"}, "values": {"infrared_active_lines": 6, "strongest_line_cm-1": 210, "its_intensity_km_per_mol": 1388, "total_intensity_km_per_mol": 2576, "highest_polar_longitudinal_frequency_cm-1": 325, "lines": [{"frequency_cm-1": 89, "symmetry": "Eu (⊥ c)", "relative_intensity": 1, "raman_active": false, "kinetic_energy": "Ba 50%, Ca 32%, S 18%"}, {"frequency_cm-1": 125, "symmetry": "Eg", "relative_intensity": null, "raman_active": true, "kinetic_energy": "Ca 69%, S 31%"}, {"frequency_cm-1": 145, "symmetry": "A2u (∥ c)", "relative_intensity": 7, "raman_active": false, "kinetic_energy": "Ba 48%, S 37%"}, {"frequency_cm-1": 186, "symmetry": "Eu (⊥ c)", "relative_intensity": 22, "raman_active": false, "kinetic_energy": "S 93%"}, {"frequency_cm-1": 196, "symmetry": "A1g", "relative_intensity": null, "raman_active": true, "kinetic_energy": "Ca 52%, S 48%"}, {"frequency_cm-1": 204, "symmetry": "Eg", "relative_intensity": null, "raman_active": true, "kinetic_energy": "S 69%, Ca 31%", "motion": "stretches Ca–S"}, {"frequency_cm-1": 210, "symmetry": "Eu (⊥ c)", "relative_intensity": 100, "raman_active": false, "kinetic_energy": "S 58%, Ca 42%", "motion": "stretches Ca–S"}, {"frequency_cm-1": 211, "symmetry": "A2u (∥ c)", "relative_intensity": 53, "raman_active": false, "kinetic_energy": "S 59%, Ca 41%", "motion": "stretches Ca–S"}, {"frequency_cm-1": 280, "symmetry": "A2u (∥ c)", "relative_intensity": 3, "raman_active": false, "kinetic_energy": "S 74%, Ca 19%", "motion": "stretches Ca–S"}, {"frequency_cm-1": 307, "symmetry": "A1g", "relative_intensity": null, "raman_active": true, "kinetic_energy": "S 52%, Ca 48%", "motion": "stretches Ca–S"}]}, "ground_state": {"method": "r²SCAN+rVV10", "program": "dft", "energy_above_hull_meV_per_atom": 46, "magnetic_order": "none"}, "notes_on_the_results": {"notes": ["The Born charges, as means over directions and each element's atoms, are 2.62 for Ba, 2.35 for Ca and −2.44 for S."]}, "run_times": {"this_property": ["r²SCAN+rVV10 finite-difference Γ-point phonons with their ground state (6 atoms, 144 k-points): 21 s on 16 vCPUs (Intel Xeon).", "r²SCAN DFPT permittivity and Born charges with their ground state (6 atoms, 144 k-points, further k-points of its own for the field's response): 8 s on 16 vCPUs (Intel Xeon).", "Together these used 7.7 vCPU-minutes."]}}